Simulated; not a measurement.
{"defect": "a dangling bond on N, backed by three Ga", "passivant": "H", "place": "1.0 Å into the Al₀.₂₅Ga₀.₇₅N from interface 2, the N face, (000-1), of Al₀.₂₅Ga₀.₇₅N under Si₃N₄", "stack": "Si₃N₄ on the polar faces of Al₀.₂₅Ga₀.₇₅N", "series": ["one dangling bond's passivants (at H174, a dangling bond on N, backed by three Ga) in a stack of Si₃N₄ on the polar faces of Al₀.₂₅Ga₀.₇₅N, by the passivant", "H on the dangling bonds in a stack of Si₃N₄ on the polar faces of Al₀.₂₅Ga₀.₇₅N", "H, at the dangling bond that H174 leaves in a stack of Si₃N₄ on the polar faces of Al₀.₂₅Ga₀.₇₅N, and in stacks of the same bonding, by the channel's share of Al"], "model": "The clean cell has 292 atoms and is 11.5 × 11.5 Å in the plane. It repeats 12 Å of Al₀.₂₅Ga₀.₇₅N and 11 Å of amorphous Si₃N₄, with no vacuum. In the plane the Al₀.₂₅Ga₀.₇₅N has r²SCAN's lattice constant of GaN (a = 3.184 Å). About a quarter of each plane's cations are Al, at random, but its band edges are an ordered alloy's. The film is one small network of about 3.0 g/cm³, which stands in for the glass. 10% of its atoms are H, which its band edges and permittivity leave out. Interface 1 has ten Ga–N and three Al–N bonds to the film. Interface 2 has seven N–Si bonds to the film, with three threefold N atoms left unbonded to it. Both faces' bonding was chosen by counting electrons, to fill every bond and to offset the crystal's polarisation. In r²SCAN the highest filled level, which lies mostly on N in the film, is 0.5 eV over the channel's valence edge. The cell has one twofold N atom, five fourfold N atoms and one fivefold Si atom. The cell has the bonds of a model of Si₃N₄ on the polar faces of GaN. That is one of 48 networks that were annealed by switching bonds under a model of springs, with 21 H atoms on chosen sorts of site. The learned potential PET-MAD relaxed the lowest, and r²SCAN chose among eight for a low energy, a clean gap, a small field in the channel and a usual density. The cell was aged until 47 anneals and pushes with PET-MAD proposed nothing that r²SCAN put 0.01 eV lower. r²SCAN then relaxed its atoms and its period. A real interface has many local structures, and this is only one.", "method": "Plane-wave PAW DFT in our DFT code, with waves that fade out about a cutoff of 510 eV and end at 561, the one k-point (¼, ¼, ¼) and 0.01 eV of Gaussian smearing. The meta-GGA r²SCAN and the screened hybrid HSE06 each relaxed all the atoms, at a fixed lattice. The learned potential PET-MAD, which knows no charge, relaxed 12 starts of the bare defect and 13 with the passivant, and proposed their forms. Rough neutral single points, and then the relaxed states' orbitals, suggested which charges could be stable with the Fermi level between about 0.0 and 4.9 eV on HSE06's scale below. No charge past ±4 was tried, nor past ±2 in a cell that differs from the clean one only by an O atom or an added H. r²SCAN relaxed the likeliest forms, and any that were built by rule, with the charge +1, 0 or −1 when bare and +2 or 0 with the passivant. In each charge that the passivated one held, it also relaxed any new form among the lowest two that another learned potential found from those forms and 32 or more distortions. HSE06 relaxed the lowest of them, and further starts. Each charge's lowest state was then solved again with a free spin and a search for lower electronic states. A charge counts only if it stays at the defect, and its periodic images are removed by this study's own solution of Komsa and Pasquarello's model for layered dielectrics. The single points are only of the charges that HSE06 holds. So small a cell can't show a shallow level. A layer's band edges are calculated apart, in the same functional on a k-mesh, and lined up by the potential at its inner atoms. They are the bulk material's, and lack a thin layer's confinement, though a monolayer's are those of the lone sheet. A crystal's have r²SCAN's shift from spin–orbit coupling, which nothing else has, and a glass's lie in the tails of its bands. No energy has vibrations or temperature.", "known_errors": "Against 10 measured activation energies of H₂'s reaction with dangling bonds and of the H's loss, with zero-point terms, HSE06 was 0.35 eV off on average (16% of their size). That missed our marks, but beat predicting no change between like cases. The others' mean misses were: HISS 0.36 eV (17%), r²SCAN 0.39 eV (18%). At the Si and Ge of a channel, its barriers counted from H₂ in the gas were on average 0.33 eV too low (21%), and its energies to free an H atom 0.48 eV too high (18%). Some of the measured barriers count from H₂ dissolved in the oxide, which could move that first error by 0.1 eV (6%) either way. Those are all in Si, SiGe, SiC or SiO₂, and no other material's, passivant's or step's energy was checked. r²SCAN's anharmonic X–H stretches were on average 2.6% from 12 measured ones, some of them on free surfaces. That failed our check, as it did no better between like cases than predicting no change. Against 10 measured levels of dangling bonds at Si and SiC under SiO₂, HSE06 was 0.58 eV off on average (28% of the gap). That failed our check, as it did no better between like cases than predicting no change. On Si its +1/0 levels were on average 0.31 eV too low (28%), and its 0/−1 levels 0.13 eV too high (12%). On SiC those of a C adatom over a second-layer C, which may not be the measured centre, were 2.01 eV too high (62%). On the hollow site, which was tried afterwards, its +1/0 level was 0.43 eV too low (13%), and its 0/−1 level 0.92 eV too high (28%). Against 46 measured levels of main-group defects in bulk crystals, placed in the middle of such stacks' channels, HSE06 gave a value for 43, and was 0.13 eV off on average (7% of the gap). That missed our marks, but beat predicting no change between like cases. Against 24 measured levels of transition metals placed likewise, HSE06 was 0.18 eV off on average (13% of the gap). That passed our check. Against 9 measured levels in insulators, which are less surely assigned, HSE06 gave a value for 7, and was 0.54 eV off on average (8% of the insulator's calculated gap), mostly too low. That missed our marks, but beat predicting no change between like cases. Against 36 measured valence offsets at insulators, HSE06 was 0.73 eV off on average (36% of their size), mostly too low. That missed our marks, but beat predicting no change between like cases. HSE06's isotropic hyperfine couplings were a median of 22% from 9 measured ones. That missed our marks, but beat predicting no change between like cases. This stack's HSE06 barrier for holes from Al₀.₂₅Ga₀.₇₅N into amorphous Si₃N₄, at its (0001) face, is 0.83 eV (19% of the latter layer's calculated gap) under one laboratory's measurement. This stack's HSE06 barrier for electrons from Al₀.₂₅Ga₀.₇₅N into amorphous Si₃N₄, at its (0001) face, is 0.70 eV (94%) over one laboratory's measurement. At the nitride's K centre (a dangling bond on Si with three N behind it), HSE06 had the neutral's spin on that Si, as measured, at 6 of 6 sites, and the measured negative U at 2 of 6 sites (with no value at 1). The mean of its two levels was 1.22 eV too low (27% of the gap). This is no independent check. A 4×4 k-mesh moved r²SCAN's formation energies of seven defects by up to 0.03 eV (about 1%) in a stack on Si that is 12 Å wide, and a Si vacancy's by 0.18 eV (about 5%) in one of 11 Å. The search for forms had one round unless the method says two, and it can miss a lower one, above all in a glass. After one round, a harder search put some charge over 0.1 eV lower in r²SCAN in 18 of 70 random defects, by 0.55 eV on average (19% of those formation energies) and up to 1.3. After two, a third round did so in 8 of 50 others, by 0.47 eV on average (23% of those formation energies) and up to 1.0. A state with fewer than two unpaired electrons had our DFT code's light search for lower electronic states, and its standard one lowered none of 180 such states. In 139 defects, VASP's r²SCAN levels on the same structures differed by 0.02 eV on average (0.8% of the first layer's HSE06 gap). In 73 cases drawn at random, a wider search from another seed found a passivated form over 0.1 eV lower in r²SCAN for 21, by up to 3.44 eV (74% of its binding energy). In 69 cases, VASP's r²SCAN binding energy on the same structures differed by 0.03 eV on average (0.5%).", "notes": ["The passivated site is the clean stack's own, which was built round this H.", "In each charge the search preferred forms in which the passivant stays as a cap on that atom. One with other bonds can be lower.", "The lone interstitial: In HSE06's charge +1 it brings the new bonds N5–Al50 and N65–H293. In HSE06's charge −1 it brings the new bonds Al50–H293, Al51–H293 and Al56–H293.", "In HSE06 the valence band of amorphous Si₃N₄ reaches into the gap of Al₀.₂₅Ga₀.₇₅N, to 0.48 eV, so a level or a Fermi level under that lies in that band.", "With the passivant: Other charges were tried only in r²SCAN, which gave none that HSE06 took up. This cell can't show a shallow level."], "conventions": "Edges, levels and orbitals count from each functional's own valence edge of Al₀.₂₅Ga₀.₇₅N, where that layer comes nearest to the bare defect, though a lone interstitial inside that layer counts from the edge at its own place. A built-in field makes that edge vary with depth, which moves any energy that changes the charge. A binding energy is what it takes to remove the passivant, and a reaction energy is negative where passivation gives energy off. An energy at an edge or at mid-gap has the Fermi level there in Al₀.₂₅Ga₀.₇₅N, and each defect in its lowest held charge. Atoms keep their numbers in the clean stack, added ones follow those, and z runs across the layers. Each near atom is at its periodic image nearest the defect, so a bond may cross the cell's edge. An IAO charge is an atom's charge in our DFT code's intrinsic atomic orbitals.", "band_edges_eV": {"HSE06": {"Al₀.₂₅Ga₀.₇₅N": {"valence": 0.0, "conduction": 3.72}, "amorphous Si₃N₄": {"valence": 0.48, "conduction": 4.92}}, "HISS": {"Al₀.₂₅Ga₀.₇₅N": {"valence": 0.0, "conduction": 4.6}, "amorphous Si₃N₄": {"valence": 0.43, "conduction": 5.71}}, "TASK": {"Al₀.₂₅Ga₀.₇₅N": {"valence": 0.0, "conduction": 3.68}, "amorphous Si₃N₄": {"valence": 0.56, "conduction": 5.07}}, "r²SCAN": {"Al₀.₂₅Ga₀.₇₅N": {"valence": 0.0, "conduction": 2.9}, "amorphous Si₃N₄": {"valence": 0.56, "conduction": 4.12}}, "G₀W₀ from HSE06, in the bulk crystal, on HSE06's scale, with no like correction to the defect's levels": {"known_error": "G₀W₀'s edges aren't shown to be better than the hybrids'. It has no vertex terms or vibrations, its gap of Si is 1.41 eV, or 26% over the 1.12 measured at room temperature, and a start from r²SCAN made seven crystals' gaps 6 to 15% narrower.", "Al₀.₂₅Ga₀.₇₅N": {"valence": -0.83, "conduction": 3.66}}}, "binding_energy_eV": {"against a free H atom": {"with both in charge 0": {"HSE06": 4.73, "HISS": 4.82, "r²SCAN": 4.6}, "at the valence edge": {"HSE06": 4.73, "HISS": 4.82, "r²SCAN": 4.6}, "at mid-gap": {"HSE06": 4.46, "HISS": 4.53, "r²SCAN": 4.28}, "at the conduction edge": {"HSE06": 2.6, "HISS": 2.23, "r²SCAN": 2.83}}, "against interstitial H, as found at one place 5.8 Å into the Al₀.₂₅Ga₀.₇₅N": {"at the valence edge, where HSE06 gives that the charge +1": {"HSE06": 0.7, "r²SCAN": 1.16}, "at mid-gap, where HSE06 gives that the charge +1": {"HSE06": 2.29, "r²SCAN": 2.29}, "at the conduction edge, where HSE06 gives that the charge −1": {"HSE06": 1.36, "r²SCAN": 1.77}}}, "reaction_energy_at_mid-gap_eV": {"exchanging atoms with H₂ molecules": {"HSE06": -2.19, "HISS": -2.27, "r²SCAN": -1.94}}, "effect on the gap of Al₀.₂₅Ga₀.₇₅N": {"bare, it has a deep level in the gap; with the passivant, it is neutral across the gap": ["HSE06", "HISS", "r²SCAN"]}, "lowest_held_charges_as_the_Fermi_level_rises_through_that_gap": {"bare": {"HSE06": ["0", "−1"], "HISS": ["0", "−1"], "TASK": ["0", "−1"], "r²SCAN": ["0", "−1"]}, "passivated": {"HSE06": ["0"], "HISS": ["0"], "r²SCAN": ["0"]}}, "charge_transition_levels_eV": {"bare": {"0/−1": {"HSE06": 1.59, "HISS": 2.01, "TASK": 1.12, "r²SCAN": 1.13}}, "passivated": "No deep level was found."}, "agreement_of_the_functionals": {"spread_of_the_binding_energy_at_mid-gap": "0.25 eV, or 6% of HSE06's binding energy", "all_give_the_reaction_with_the_elements_one_sign": true, "all_give_one_effect_on_the_gap": true}, "bare_at_mid-gap_in_HSE06": [{"charge": "−1", "net_spin_moment_mu_B": 0, "atoms": [{"atom": "N13", "bonds_angstrom": {"Ga26": 1.843, "Ga27": 1.845, "Ga29": 1.855}, "bond_angles_degrees": [112.0, 114.2, 116.3], "iao_charge": -0.93, "iao_charge_in_the_clean_stack": -0.83}], "largest_move_of_a_host_atom_angstrom": {"within 5 Å": 0.16, "beyond": 0.1}, "localised_orbitals": [{"eV": 1.18, "spin": "both", "filling": 1.0, "share_on_the_near_atoms": 0.87, "largest_shares": {"N13": 0.51, "N173": 0.13}}], "included_correction_for_periodic_images_eV": 0.11}], "passivated_in_HSE06": [{"charge": "0", "net_spin_moment_mu_B": 0, "atoms": [{"atom": "N13", "bonds_angstrom": {"H174": 1.024, "Ga27": 1.926, "Ga26": 1.932, "Ga29": 1.943}, "bond_angles_degrees": [100.4, 102.6, 110.7, 113.7, 113.9, 114.4], "iao_charge": -0.83, "iao_charge_in_the_clean_stack": -0.83}, {"atom": "H174", "bonds_angstrom": {"N13": 1.024}, "iao_charge": 0.3, "iao_charge_in_the_clean_stack": 0.3}], "distances_across_the_defect_angstrom": {"N13–H174": 1.02}, "largest_move_of_a_host_atom_angstrom": {"within 5 Å": 0.0, "beyond": 0.01}, "included_correction_for_periodic_images_eV": 0.0, "near_atoms_angstrom": {"N13": [0.03, -0.08, 0.5], "H174": [-0.03, 0.08, -0.5], "Ga27": [-1.29, 1.18, 1.13], "Ga29": [1.86, 0.4, 0.92], "Ga26": [-0.45, -1.88, 1.03], "N173": [0.22, 1.5, -2.02], "N246": [1.56, -1.22, -1.99], "Si230": [0.71, 0.13, -2.88], "H161": [-0.99, 2.86, -0.39], "H163": [-3.01, 0.64, -0.52], "N14": [-0.81, 2.97, 0.59], "N11": [-3.04, 0.59, 0.5], "N10": [0.89, -3.05, 0.26], "H162": [2.24, 2.21, -0.61], "H168": [-2.52, -1.11, -1.8], "N44": [1.82, 0.39, 2.88], "N42": [-1.33, 1.16, 3.04], "N41": [-0.45, -1.91, 2.95], "Ga58": [0.05, -0.11, 3.56]}}], "hydrogen's_vibrations_in_r²SCAN": {"charge": "0", "stretches_with_only_that_bond's_atoms_moving_per_cm": [{"bond": "N13–H174", "length_angstrom": 1.025, "with_H": {"harmonic": 3317, "anharmonic_fundamental": 3125}, "with_D": {"harmonic": 2424, "anharmonic_fundamental": 2321}}], "harmonic_modes_of_its_H_with_all_other_atoms_held_per_cm": [874, 1035, 3220], "their_zero_point_energy_eV": {"H": 0.318, "D": 0.225}}, "charges_tried_and_not_held_with_the_passivant": {"r²SCAN": {"+2": "a hole lay in the stack's own filled states, wholly or in part"}}, "run_times": ["r²SCAN relaxation in our DFT code, 33 runs (291 to 293 atoms): 40 to 549 s each on 16 vCPUs (AMD EPYC, Intel Xeon).", "search of the defect's forms with the learned potential PET-MAD, 4 runs (291 to 293 atoms): 196 to 419 s each on 16 vCPUs (AMD EPYC, Intel Xeon).", "r²SCAN single point with a search for lower states in our DFT code, 7 runs (291 to 293 atoms): 109 to 545 s each on 16 vCPUs (AMD EPYC, Intel Xeon).", "r²SCAN rough single points on the proposed forms in our DFT code, 10 runs (291 to 293 atoms): 68 to 198 s each on 16 vCPUs (AMD EPYC, Intel Xeon).", "HSE06 relaxation in our DFT code (292 atoms): 342 s on 16 vCPUs (AMD EPYC).", "HSE06 single point with a search for lower states in our DFT code, 8 runs (291 to 293 atoms): 33 to 147 s each on one H200.", "HSE06 relaxation in our DFT code, 9 runs (291 to 293 atoms): 14 to 37 s each on one H200.", "HISS single point with a search for lower states in our DFT code, 3 runs (291 to 292 atoms): 56 to 61 s each on one H200.", "TASK single point with a search for lower states in our DFT code, 3 runs (291 to 292 atoms): 129 to 271 s each on 16 vCPUs (AMD EPYC).", "relaxations with a learned potential, and not DFT, 7 runs (292 to 293 atoms): 7 to 16 s each on one shared H100.", "HISS single point with a search for lower states in our DFT code (292 atoms): 61 s on one H100.", "r²SCAN displacements of hydrogen in our DFT code (292 atoms): 338 s on 16 vCPUs (AMD EPYC)."]}